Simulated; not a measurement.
{"formula": "Rb2KPuF6", "space_group": "C2/m", "property": "electric field gradients and quadrupole couplings", "method": {"name": "r²SCAN+U (U = 1 eV on Pu)", "program": "dft", "known_error": "In our tests on 74 crystals, none a known magnet or with a U, 83 quadrupole couplings lay typically 10% from the measured ones, but small ones can be far off, and in four salts with nearly degenerate d orbitals Fe's Mössbauer splittings were mostly 1.6 to 3 times too large."}, "notes": ["The gradients are for atoms at rest. Vzz is the tensor's principal value of largest size. A coupling is the size of eQVzz/h, for the isotope's tabulated quadrupole moment Q (Stone, IAEA, INDC(NDS)-0833, 2021). A site's number counts its element's sites in the structure's order.", "Spin–orbit coupling is left out, which can move the gradients at and beside Pu. In our tests it moved some heavy elements' by next to nothing, and Bi's in Bi₂Se₃ by over half.", "The gradients are those of the magnetic state, whose order, uneven filling of the orbitals or slight distortion can give a site a gradient or an asymmetry that the structure's symmetry forbids. Where it makes a site's atoms differ, the largest is given. An NQR line leaves out the hyperfine field of that order, which would split it.", "The remaining notes are on the crystal's structure and ground state.", "With spin–orbit coupling a gap in r²SCAN+U is usually too narrow, so it needn't be nearer the real one than the gap without.", "r²SCAN+U can choose the wrong magnetic order, or give one to a crystal that really has none."], "caution": "The crystal's structure or ground state is in some doubt; see the notes after the results.", "values": {"sites": {"Rb": {"Vzz_1e21_V_per_m2": -3.57, "asymmetry": 0.66, "isotope": "87Rb", "quadrupole_coupling_size_MHz": 11.5, "highest_NQR_line_MHz": 6.16}, "K": {"Vzz_1e21_V_per_m2": -1.04, "asymmetry": 0.3, "Vzz_axis": "at 44° to its shortest bond (to F)", "isotope": "39K", "quadrupole_coupling_size_MHz": 1.51, "highest_NQR_line_MHz": 0.768}, "Pu": {"Vzz_1e21_V_per_m2": null}, "F1": {"Vzz_1e21_V_per_m2": -0.55, "asymmetry": 0.11}, "F2": {"Vzz_1e21_V_per_m2": 1.1, "asymmetry": 0.58}}}, "structure": {"cell": {"a": 11.654, "b": 6.581, "c": 6.716, "beta": 125.54}, "sites": [["Rb", "4i", 0.2499, 0, 0.7698], ["K", "2a", 0, 0, 0], ["Pu", "2d", 0, 0.5, 0.5], ["F", "4i", 0.2682, 0, 0.375], ["F", "8j", 0.0652, 0.2636, 0.7953]], "relaxed_in": "r²SCAN+U (U = 1 eV on Pu)", "starting_structure": "a calculated one from the Alexandria database"}, "ground_state": {"method": "r²SCAN+U", "program": "dft", "energy_above_hull_meV_per_atom": 37, "magnetic_order": "ferromagnetic", "kind_of_order_is_decided_in_this_method": false}, "notes_on_the_results": {"notes": ["In 10²¹ V/m², Vzz comes out as −11.6 (asymmetry 0.63) at Pu. That isn't given as a value, since the f shell may be partly filled, and this calculation can't be relied on for which of its orbitals are filled.", "The remaining notes are on the crystal's structure and ground state.", "The ground state's moments on plutonium are the spins alone, without the orbital moments that spin–orbit coupling brings. The real moments on plutonium, and their order, may be quite different, or they may vanish.", "The magnetic order is undecided, since the lowest states are too close to rank with confidence.", "The electrons with a U may settle in several states, and this is the lowest that a search found in this cell."]}, "run_times": {"this_property": ["r²SCAN+U single point with electric field gradients (10 atoms, 192 k-points, spin-polarised): 23 s on 16 vCPUs (Intel Xeon)."]}}